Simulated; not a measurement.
{"formula": "Y3Ir2Ga7", "space_group": "Cmmm", "property": "Mössbauer parameters", "of": {"nucleus": "193Ir"}, "method": {"name": "r²SCAN", "program": "our DFT code", "known_error": "These runs use's own PAW data, which differ from the ground state's."}, "notes": ["Spin–orbit coupling is left out, which can move the gradients at and beside Ir. In our tests it moved some heavy elements' by next to nothing, and Bi's in Bi₂Se₃ by over half."], "structure": {"cell": {"a": 4.184, "b": 26.348, "c": 4.206}, "sites": [["Y", "2a", 0, 0, 0], ["Y", "4j", 0, 0.3192, 0.5], ["Ir", "4i", 0, 0.1308, 0], ["Ga", "2c", 0.5, 0, 0.5], ["Ga", "4i", 0, 0.2237, 0], ["Ga", "4i", 0, 0.4178, 0], ["Ga", "4j", 0, 0.0824, 0.5]], "relaxed_in": "r²SCAN", "starting_structure": "a calculated one from the Alexandria database"}, "values": {"sites": {"Ir": {"isomer_shift_mm_per_s": 0.54, "quadrupole_splitting_mm_per_s": -1.94, "Vzz_1e21_V_per_m2": -12.2, "asymmetry": 0.44, "Vzz_axis": "along b (towards a neighbouring Ga)"}}}, "ground_state": {"method": "r²SCAN", "program": "our DFT code", "energy_above_hull_meV_per_atom": 47, "magnetic_order": "none"}, "repeats": [{"of": "a Mössbauer calculation", "report": ["Mössbauer parameters of ¹⁹³Ir, by VASP in r²SCAN, for the crystal at rest and without moments. Every atom is held where it was in our DFT code's calculation of the quadrupole splitting.", "Ir: quadrupole splitting −2.42 mm/s, from Vzz = −15.2 along b (towards a neighbouring Ga) and η = 0.43.", "Vzz is in 10²¹ V/m², and the splitting is for Q = +751 mb.", "Spin–orbit coupling is left out, which can move the gradients at and beside Ir.", "By ABINIT in r²SCAN, with every atom held where it was in our DFT code's calculation, the isomer shift of ¹⁹³Ir is +0.54 mm/s at Ir. ABINIT freezes the core electrons, so it has a straight-line calibration of its own, which misses 7 measured sites by 0.18 mm/s on average.", "ABINIT's shift is for our DFT code's structure, and comes from a line of its own, fitted to nearly the same measured crystals. The number of sites follows from the structure, which the repeat holds, so it isn't checked.", "In our repeats of about 150 crystals, VASP's gradients of over 10²¹ V/m² at Os to Hg differed in size from those of our DFT code by a median 19%, and were the larger four times in five."]}], "notes_on_the_results": {"notes": ["The parameters are for atoms at rest. Velocities are for the γ ray of 73 keV. The splitting has the sign of eQVzz, for the ground level's tabulated quadrupole moment Q of +751 mb (Stone, IAEA, INDC(NDS)-0833, 2021).", "By Löwdin's projections in our DFT code, Ir's d orbitals hold 8.13 electrons, and dxy + dx²−y² − (dxz + dyz)/2 − dz² is +0.03, with z along the axis of Vzz. These counts move charge from anions to cations, so they compare only between sites with like neighbours, and to about 0.03 electron. A positive imbalance makes Vzz more positive, but uneven p orbitals, which aren't counted, often outweigh it.", "The isomer shift is against Ir metal, from the density at the nucleus by a straight line that is fitted to the measured shifts of 7 sites. So few sites make the known error itself unsure, and five of them are complex ions, which we calculated in salts of our own choice."]}, "run_times": {"this_property": ["Our DFT code, r²SCAN single point with electric field gradients (12 atoms, 810 k-points): 1.8 min on 4 vCPUs (Intel Xeon).", "Our DFT code, r²SCAN single point with electric field gradients on a coarser k-mesh as a check (12 atoms, 480 k-points): 39 s on 4 vCPUs (Intel Xeon).", "Our DFT code, r²SCAN single point (12 atoms, 480 k-points): 19 s on 16 vCPUs (AMD EPYC).", "Together these used 15 vCPU-minutes."]}}